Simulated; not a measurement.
{"step": "MoI* → Mo* + I*", "face": "Mo₃Si(110)", "about": "Part of a network of reactions for the thermal atomic layer deposition of Mo3Si on itself. The slab was cut from the crystal at rev-vdW-DF2's lattice (a = 4.891 Å), and is 6.7 Å thick, with its lowest 44% of atoms held and Si outermost. In rev-vdW-DF2 it had the lowest surface energy of 15 endings of 5 low-index faces that aren't polar, each in its smallest cell, at chemical potentials midway between those of the film's equilibria with its two neighbouring solids. In rev-vdW-DF2's tests of this slab with Cl, CO and an adatom, a finer k-mesh than the energies' moved an energy of adsorption by up to 0.008 eV (0.5%), a wider cell (where the site was the same) by 0.005 eV (0.3%), and more held layers by 0.05 eV (3.1%), where the percentages are of those energies' mean size.", "method": "Plane-wave PAW DFT in our DFT code. rev-vdW-DF2 made the structures and vibrations, from starts that learned potentials proposed, and r²SCAN+rVV10, optB88-vdW and RPBE are single points on those structures. optB88-vdW is close kin to rev-vdW-DF2, so their agreement shows little, and RPBE has no dispersion, so it binds large fragments too weakly. A star marks what is adsorbed. Each fragment is alone in its cell on a clean face, where a film that grows is crowded and rough. Energies are electronic, with no zero-point energy unless they say so. The slab is Mo48Si24, with its lowest 32 atoms held, in a cell of 1.35 nm² by 22.5 Å, with a dipole correction. Its k-mesh is 2×2 shifted for structures and 3×3 shifted for energies, which are extrapolated from a Gaussian smearing of 0.2 eV. Each energy had a search for lower electronic states. rev-vdW-DF2's also tested for a magnet, and the other methods have spin only where it found one. Wavenumbers are with the slab held still, so by the reduced mass the stretch of a bond to one of its atoms is too low, by up to about half where that atom is much the lighter. Reactants and products are each at their lowest found, and apart, from runs that aren't among those timed here. Atoms count as bonded within 1.22 times the sum of their covalent radii plus 0.1 Å, and hollows of different stacking aren't told apart.", "search": "The learned potential PET-MAD began 18 scans and 40 guesses with the bonds half made, and refined the lowest, which it also tried at 24 other places. Another learned potential climbed from 32 copies of the lowest tops. DFT tried 4 of the lowest paths, and a lower one may exist. Moves between sites and conformers are taken to be faster than the step. One calculator jumped between all these structures, which is the likely cause of any warning on its trajectory's energy.", "known_errors": ["Against 15 barriers of small molecules on Ru, Rh, Ir and NiAl, derived from measurements (three are those of functionals that match molecular beams, one of them RPBE), the mean absolute error was 0.41 eV (46% of the mean size) in rev-vdW-DF2, 0.50 (55%) in r²SCAN+rVV10, 0.35 (39%) in optB88-vdW and 0.16 (18%) in RPBE. On average rev-vdW-DF2 put the 7 from the gas 0.56 eV (77%) too low, the 5 splittings on the surface 0.29 eV (31%) too low and the 3 recombinations 0.28 eV (22%) too high. In rev-vdW-DF2, 29 differences between them of over 0.2 eV (0.87 on average) were 58% off, and 86% had the right sign. So rev-vdW-DF2 missed our pass mark (0.2 eV and 25%, with differences under 50% off and 85% right in sign). RPBE met it. Trends between faces are barely tested. No measured case had a halogen, a precursor or a large ligand, or was on Mo or a silicide.", "In all 26 whole reactions that were checked against tabulated enthalpies (of metal halides, carbonyls and RuO₄), all four methods put the way from the gaseous precursor to the film too far uphill, by a mean 1.6 to 1.9 eV a molecule (47% to 57% of the mean size). Their spread doesn't show this error, and how it's shared among the steps is unknown.", "A random 162 steps were searched again on PET-MAD alone, about three times as hard and from another seed. In rev-vdW-DF2 its top was over 0.1 eV lower (about 14% of a typical barrier) in 24, and that much higher in 11. Only 10 of the lower ones were converged saddles that lead to the products, and those were at most 0.5 eV lower.", "As a test of the program alone, VASP made r²SCAN+rVV10 single points on the same structures for 1099 steps of smaller fragments without spin. Its barriers differed from our DFT code's by a mean 0.004 eV (0.6% of their mean size), and by at most 0.03."], "outcome": "The top is a saddle that was converged on DFT's forces, with a negative curvature along its mode. DFT relaxations from its two sides gave the structures before and after it. Those could stop at 0.05 eV/Å, so either may be a shelf and no true minimum.", "top_above_the_reactants_eV": {"rev-vdW-DF2": 0.9, "r²SCAN+rVV10": 0.95, "optB88-vdW": 0.91, "RPBE": 0.99, "range": "0.09 eV, 10% of their mean size (0.05 eV without RPBE)"}, "reaction_energy_eV": {"rev-vdW-DF2": 0.73, "r²SCAN+rVV10": 0.82, "optB88-vdW": 0.76, "RPBE": 0.89, "range": "0.16 eV, 20% of their mean size (0.09 eV without RPBE)", "signs": "agree"}, "rates": {"about": "By transition-state theory, at kT/h over the highest in free energy of the top and the two sides, with no tunnelling, diffusion or count of equivalent paths. Where two fragments meet, a constant is per site, and is to be multiplied by both coverages. The adsorbate's atoms vibrate harmonically on a rigid slab, with imaginary modes and those under 50 cm⁻¹ raised to that, which understates the entropy of what is loosely bound.", "°C": [200, 300, 400], "forward": {"rev-vdW-DF2_zero_point_change_to_the_top_eV": -0.01, "rev-vdW-DF2_prefactor_over_the_top_at_300_°C_per_s": "2.0e+12", "log10_rate_constant_per_s": {"rev-vdW-DF2": [2.8, 4.5, 5.7], "r²SCAN+rVV10": [2.3, 4.0, 5.3], "optB88-vdW": [2.7, 4.4, 5.6], "RPBE": [1.9, 3.7, 5.0], "range": [0.9, 0.8, 0.7], "range_without_RPBE": [0.5, 0.5, 0.4]}}, "backward": {"rev-vdW-DF2_zero_point_change_to_the_top_eV": 0.0, "rev-vdW-DF2_prefactor_over_the_top_at_300_°C_per_s": "1.5e+12", "log10_rate_constant_per_s": {"rev-vdW-DF2": [10.4, 10.7, 11.0], "r²SCAN+rVV10": [10.9, 11.1, 11.3], "optB88-vdW": [10.6, 10.9, 11.1], "RPBE": [11.2, 11.3, 11.5], "range": [0.8, 0.6, 0.5], "range_without_RPBE": [0.5, 0.4, 0.3]}}}, "in_rev-vdW-DF2": {"apart": {"MoI*": "Mo to 3 Mo and 3 Si", "Mo*": "Mo to 3 Mo and 3 Si", "I*": "I to 1 Mo and 1 Si"}, "along_the_path": {"before": {"eV_against_the_top_on_the_structures_mesh": -0.89, "parting_Mo1–I2_Å": 2.62, "bonded": "Mo to 3 Mo and 3 Si"}, "top": {"eV_against_the_top_on_the_structures_mesh": 0.0, "parting_Mo1–I2_Å": 3.9, "bonded": "Mo to 3 Mo and 3 Si; I to 1 Si"}, "after": {"eV_against_the_top_on_the_structures_mesh": -0.15, "parting_Mo1–I2_Å": 4.58, "bonded": "Mo to 3 Mo and 3 Si; I to 1 Mo and 1 Si"}}, "at_the_top": {"bonds_to_the_slab_Å": {"Mo1–Mo(s)": [2.37, 2.74, 2.78], "Mo1–Si(s)": [2.54, 2.67, 2.78], "I2–Si(s)": [2.62]}, "bader_charge_e": -0.22, "bader_charges_e": {"Mo1": 0.2, "I2": -0.43}, "work_function_eV": {"clean": 4.7, "with_it": 4.7}, "d_band_centre_of_the_bonded_atoms_when_clean_eV": -0.36, "largest_move_of_a_slab_atom_Å": 0.16, "wavenumbers_cm-1": "40i 32 82 109 152 200", "structure_Å": "Mo1 0.00 0.00 0.82; I2 -3.25 1.35 2.51; Mo(s) -0.68 1.28 -1.55; Mo(s) 1.36 -0.14 -1.56; Mo(s) -1.14 -1.49 -0.62; Si(s) 1.36 2.02 0.08; Si(s) -2.63 0.51 0.11; Si(s) 1.27 -2.24 0.12"}}, "run_times": ["a search for a fragment's poses with the learned potential PET-MAD (74 atoms): 292 s on 16 vCPUs (AMD EPYC).", "a search for a step's saddles with the learned potential PET-MAD (74 atoms): 414 s on 16 vCPUs (AMD EPYC).", "rev-vdW-DF2 search for a saddle and its ends in our DFT code, with the learned potential PET-MAD choosing the steps, 2 runs (74 atoms): 591 to 881 s each on 16 vCPUs (AMD EPYC).", "rev-vdW-DF2 relaxation of a slab in our DFT code (72 atoms): 31 s on 16 vCPUs (AMD EPYC).", "rev-vdW-DF2 single point on a slab in our DFT code, with a search for lower electronic states, 3 runs (72 to 74 atoms): 19 to 500 s each on 16 vCPUs (AMD EPYC).", "r²SCAN+rVV10 single point on a slab in our DFT code, with a search for lower electronic states, 2 runs (72 to 74 atoms): 95 to 216 s each on 16 vCPUs (AMD EPYC).", "optB88-vdW single point on a slab in our DFT code, with a search for lower electronic states, 2 runs (72 to 74 atoms): 30 to 63 s each on 16 vCPUs (AMD EPYC).", "RPBE single point on a slab in our DFT code, with a search for lower electronic states, 2 runs (72 to 74 atoms): 39 to 58 s each on 16 vCPUs (AMD EPYC).", "searches for saddles and their ends with a learned potential, and not DFT (74 atoms): 25 s on one shared H100.", "rev-vdW-DF2 force constants of an adsorbate by finite differences in our DFT code (74 atoms): 256 s on 16 vCPUs (AMD EPYC)."]}